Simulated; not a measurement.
{"formula": "TmAl3(BO3)4", "space_group": "R32", "property": "Seebeck coefficient against doping and temperature", "of": {"carriers": "holes"}, "method": {"name": "Boltzmann equation at a constant relaxation time, on HSE06's bands without spin–orbit coupling, as our own script fitted them to its levels and r²SCAN's", "program": "Our DFT code and BoltzTraP2 26.3.1", "known_error": "In our only tests with gaps over 1 eV in r²SCAN, on three oxides and TiCoSb, whose gaps reach 2.2 eV, it fell short of all 14 measured coefficients, typically by a third. Those tests were with spin–orbit coupling."}, "notes": ["BoltzTraP2 interpolated the bands from 91 k-points that symmetry leaves distinct, and misses further points near the edges by about 2 meV.", "Each mass is that of one parabolic band with as many holes and the same conductivity or Seebeck coefficient.", "The values without an axis are for grains of all orientations side by side.", "While one sign of carrier conducts, the coefficient depends on how the relaxation time changes with energy, and not on its length. The second set of values has scattering in proportion to the density of states, which in doped crystals missed measurements by more, nearly always falling short, and sometimes had the wrong sign.", "Doping only moves the Fermi level in the static crystal's bands, which is crude at 10²¹ per cm³. Phonon drag and polarons are left out, and whether the crystal can be so doped or so heated isn't calculated.", "The remaining notes are on the crystal's structure and ground state.", "Tm is calculated as trivalent, with its 4f electrons held in the core, so their moment and levels are left out. Its PAW file is pslibrary's, regenerated with an added f projector that was set by agreement with VASP.", "Tm's empty 4f level may really lie below the conduction band, and narrow the gap.", "The gap in r²SCAN is usually too narrow, unless a real 4f level lies inside it."], "caution": "Some of these results are doubtful; see the notes after them.", "structure": {"cell": {"a": 9.261, "c": 7.19}, "sites": [["Tm", "3a", 0, 0, 0], ["Al", "9d", 0.4445, 0, 0], ["B", "3b", 0, 0, 0.5], ["B", "9e", 0.5562, 0, 0.5], ["O", "9e", 0.1488, 0, 0.5], ["O", "9e", 0.408, 0, 0.5], ["O", "18f", 0.0327, 0.8173, 0.186]], "relaxed_in": "r²SCAN", "starting_structure": "a measured one from the Crystallography Open Database"}, "values": {"net_doping_per_cm3": [1e+18, 1e+19, 1e+20, 1e+21], "seebeck_coefficient_microvolt_per_K": {"300 K": [829, 631, 433, 234], "600 K": [933, 736, 537, 342], "900 K": [974, 776, 578, 379]}, "seebeck_coefficient_with_scattering_by_density_of_states_microvolt_per_K": {"300 K": [946, 748, 551, 365], "600 K": [983, 785, 586, 384], "900 K": [964, 766, 567, 365]}, "seebeck_coefficient_by_axis_microvolt_per_K": {"a": {"300 K": [831, 633, 435, 237], "600 K": [934, 736, 538, 343], "900 K": [969, 771, 572, 374]}, "c": {"300 K": [819, 621, 422, 222], "600 K": [928, 732, 534, 340], "900 K": [1005, 807, 609, 413]}}, "conductivity_over_relaxation_time_1e18_per_ohm_m_s": {"300 K": [0.00066, 0.0066, 0.065, 0.6], "600 K": [0.0006, 0.006, 0.06, 0.6], "900 K": [0.00079, 0.0079, 0.08, 0.81]}, "conductivity_over_relaxation_time_by_axis_1e18_per_ohm_m_s": {"a": {"300 K": [0.00084, 0.0084, 0.083, 0.77], "600 K": [0.00078, 0.0078, 0.078, 0.78], "900 K": [0.001, 0.01, 0.1, 1.0]}, "c": {"300 K": [0.0003, 0.003, 0.03, 0.28], "600 K": [0.00025, 0.0025, 0.025, 0.24], "900 K": [0.00035, 0.0035, 0.035, 0.36]}}, "fermi_level_below_the_valence_band_top_eV": {"300 K": [-0.21, -0.15, -0.09, -0.03], "600 K": [-0.45, -0.33, -0.21, -0.09], "900 K": [-0.7, -0.52, -0.34, -0.15]}, "conductivity_mass_in_electron_masses": {"300 K": [43, 43, 43, 47], "600 K": [47, 47, 47, 47], "900 K": [36, 35, 35, 35]}, "seebeck_mass_in_electron_masses": {"300 K": [13, 14, 13, 13], "600 K": [15, 15, 15, 15], "900 K": [14, 14, 14, 14]}, "highest_power_factor_over_relaxation_time_1e10_W_per_m_K2_s": {"300 K": 3.3, "600 K": 7.1, "900 K": 12}, "doping_at_that_power_factor_per_cm3": {"300 K": 1e+21, "600 K": 1e+21, "900 K": 1e+21}, "seebeck_coefficient_at_that_power_factor_microvolt_per_K": {"300 K": 234, "600 K": 342, "900 K": 379}, "gap_of_these_bands_eV": 7.63}, "ground_state": {"method": "r²SCAN", "program": "our DFT code", "energy_above_hull_meV_per_atom": 0, "magnetic_order_without_4f_moments": "none"}, "notes_on_the_results": {"notes": ["The holes are so heavy that they may hop rather than move in bands, which the calculation assumes.", "The bands are r²SCAN's, corrected by a fit to HSE06's own levels at 56 k-points. Near the edges the fit misses a point that is left out of it by about 4 meV, on average.", "The bands have a gap of 7.63 eV, against a gap of 6.41 eV in r²SCAN. The 4f electrons of Tm are held in the core. That leaves out their moments, which would scatter the carriers, and their levels, which may lie in the gap and trap them.", "Within 0.3 eV of their top, the valence bands have maxima at the zone-boundary point k = (0.5, 0.5, 0) (3 valleys) and at Γ (one valley, 0.07 eV lower). Here k is in the reciprocal axes of the conventional cell. Valleys with a barrier of under 15 meV between them count as one.", "These bands leave out spin–orbit coupling, which our DFT code can't give with the PAW files that we made to hold 4f in the core. It would change the coefficient wherever it splits or moves a band's edge. In VASP's r²SCAN, the bands have a gap of 6.40 eV with it, and a gap of 6.42 eV without.", "The highest power factor is sought among the dopings of 10¹⁷ to 10²¹ per cm³ that give the coefficient the carriers' own sign, and leave the Fermi level within 0.5 eV of the gap. At 300, 600 and 900 K it is still rising at one of those limits."]}, "run_times": {"this_property": ["Our DFT code, r²SCAN single point with band energies, 3 runs (20 atoms, 4×4×4 k-mesh): from 19 s (bands at 8 k-points) to 31 s (bands at 34 k-points) on 4 vCPUs (Intel Xeon), summing to 78 s.", "Our DFT code, r²SCAN single point with band energies (20 atoms, 4×4×4 k-mesh, bands at 91 k-points): 10 s on 16 vCPUs (AMD EPYC).", "Gaussian-process model of a hybrid's correction to the bands, 3 runs: 1 to 2 s each on 4 vCPUs (Intel Xeon), summing to 4 s.", "Our DFT code, HSE06 single point with band energies, 2 runs (20 atoms, 28 k-points, light settings): 1.7 min (bands at 20 k-points) and 2.1 min (bands at 28 k-points) on 16 vCPUs (AMD EPYC).", "BoltzTraP2, band interpolation and Boltzmann transport (20 atoms, 13 bands, 91 irreducible k-points): 6 s on 4 vCPUs (Intel Xeon).", "BoltzTraP2, band interpolation and search for valleys (20 atoms, 13 bands, 91 irreducible k-points): 2 s on 4 vCPUs (Intel Xeon).", "Together these used 71 vCPU-minutes."]}}